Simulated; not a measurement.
{"formula": "Y2PtCuAl4", "space_group": "Amm2", "property": "orbital make-up of the electronic states", "method": {"name": "r²SCAN, with Löwdin's projections of the states", "program": "our DFT code", "known_error": "In our tests on 61 crystals, our DFT code and VASP agreed within 0.05 eV on a centre and 1 point on a share nine times in ten, but another choice of orbitals often changes a share by 10 to 60% of itself, and typically moves a centre by 0.1 eV, or by 0.3 for an early metal's d and 0.7 for a metal's p."}, "notes": ["Our DFT code projects the states on free atoms' orbitals, made orthogonal by Löwdin's method, and our own script averages over energy, so counts and shares are approximate.", "A shell's centre is the mean energy of the middle 80% of its filled states, over all its element's atoms, and its marks are the means around their 10% and 90% points. Its count includes its share of the bonds, so a formally empty shell has one too.", "Energies are from the Fermi level, and states are counted down to −12 eV, or −17 for Y 4d and Al 3p. A shell may have gaps between its marks, so its centre is a mean and needn't be a level. Weight in a distant band can pull a mark far out, and the centre too.", "Densities of states are of both spins, and are converged to about 5%, except beside narrow peaks and in dips. Those at the Fermi level are averaged over about 0.1 eV, so beside a steep edge they take in its tail.", "The rest of the states lies in shells that aren't named, such as most elements' outer s, or in no orbital, as between the atoms. Most metals' empty p shells aren't projected on, so their neighbours' counts and shares take in part of that weight.", "The d shell of Y is wide enough to take in part of the neighbours' states, so its weight in the filled states and at the Fermi level can be too high.", "These states are calculated without spin–orbit coupling, which would split Pt 5d."], "values": {"filled_shells": {"Y 4d": {"electrons_per_atom": 2.2, "centre_eV": -2.45, "lower_mark_eV": -6.2, "upper_mark_eV": -0.4}, "Pt 5d": {"electrons_per_atom": 9.0, "centre_eV": -4.35, "lower_mark_eV": -5.7, "upper_mark_eV": -2.6}, "Cu 3d": {"electrons_per_atom": 9.7, "centre_eV": -3.85, "lower_mark_eV": -4.5, "upper_mark_eV": -3.1}, "Al 3p": {"electrons_per_atom": 2.3, "centre_eV": -3.1, "lower_mark_eV": -6.8, "upper_mark_eV": -0.7}}, "states_at_the_fermi_level_per_eV_per_atom": 0.23, "mean_states_per_eV_per_atom_in_ranges_from_the_fermi_level": {"−1.5 to 0 eV": 0.47, "−0.3 to 0 eV": 0.26, "0 to 0.3 eV": 0.25, "0 to 1.5 eV": 0.45}, "shares_at_the_fermi_level_percent": {"Y 4d": 46, "Al 3p": 35, "Pt 5d": 5, "Cu 3d": 3, "the rest": 11}, "states_at_the_fermi_level_per_eV_per_atom_of_its_element": {"Y 4d": 0.43, "Pt 5d": 0.095, "Cu 3d": 0.056, "Al 3p": 0.16}}, "structure": {"cell": {"a": 6.826, "b": 4.224, "c": 10.264}, "sites": [["Y", "2a", 0, 0, 0], ["Y", "2b", 0.5, 0, 0.1388], ["Pt", "2a", 0, 0, 0.2811], ["Cu", "2b", 0.5, 0, 0.8593], ["Al", "4c", 0.1986, 0, 0.7179], ["Al", "4c", 0.3069, 0, 0.4246]], "relaxed_in": "r²SCAN", "starting_structure": "a calculated one from the Open Quantum Materials Database"}, "ground_state": {"method": "r²SCAN", "program": "our DFT code", "energy_above_hull_meV_per_atom": 6, "magnetic_order": "none"}, "notes_on_the_results": {"notes": ["Within 1.5 eV of the Fermi level the density of states, per eV and atom and averaged over about 0.1 eV, is highest (0.92) at +1.05 eV. It stays above half of that from +0.83 to +1.23 eV. Within 1.5 eV of the Fermi level it is lowest (0.23) at the Fermi level."]}, "run_times": {"this_property": ["Our DFT code, r²SCAN single point with density of states (8 atoms, 405 k-points, 2,890-point k-mesh for the density of states): 30 s on 16 vCPUs (AMD EPYC)."]}}